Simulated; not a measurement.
{"formula": "CuC4ONH7Cl", "space_group": "C2/m", "property": "spin–orbit splittings at the band edges", "method": {"name": "r²SCAN with spin–orbit coupling", "program": "dft", "known_error": "In our tests on 11 semiconductors with no atom heavier than tellurium, r²SCAN's split-off energies were typically 5% under the measured ones (in Carrier and Wei, arXiv:cond-mat/0403409), while its gaps are usually too narrow, and its spin splittings have had only one test against measurement (Sakano et al., arXiv:1205.3005)."}, "notes": ["The bands, and so the gap, were made self-consistent with spin–orbit coupling, with no atom moved.", "The crystal has an inversion, which with time reversal keeps every level twofold, so no band's spins are split.", "Coordinates of k are in the reciprocal axes of the conventional cell.", "The remaining notes are on the crystal's structure and ground state.", "r²SCAN binds monovalent Cu in halides too weakly against divalent Cu and the metal, by 0.3 to 0.5 eV for each Cu atom in our tests against measurement. So it makes the real CuCl, CuBr and CuI unstable, and halides with less Cu too stable.", "r²SCAN+rVV10 puts Cu's and Ag's filled d levels too high, so such a compound's gap is typically 0.6 to 1.1 eV too narrow, and can close."], "values": {"r²SCAN_gap_without_the_coupling_eV": 2.94, "r²SCAN_gap_with_the_coupling_eV": 2.93, "valence_top_at": "near k = (0, 0.33, 0)", "conduction_bottom_at": "zone-boundary point k = (1, 0, 0)", "valence_spin_splitting_meV": 0, "valence_spin_splitting_coefficient_α_eV_Å": 0, "conduction_spin_splitting_meV": 0, "conduction_spin_splitting_coefficient_α_eV_Å": 0}, "structure": {"cell": {"a": 11.494, "b": 8.53, "c": 8.085, "beta": 130.55}, "sites": [["N", "4i", 0.0831, 0, 0.7338], ["H", "4i", 0.3261, 0, 0.9474], ["H", "8j", 0.0718, 0.2435, 0.6993], ["H", "8j", 0.1738, 0.1485, 0.6328], ["H", "8j", 0.2432, 0.104, 0.0403], ["Cu", "4i", 0.0883, 0, 0.2454], ["C", "4i", 0.2342, 0, 0.9545], ["C", "4i", 0.2898, 0, 0.4607], ["C", "8j", 0.0719, 0.1414, 0.6182], ["O", "4i", 0.4201, 0, 0.5943], ["Cl", "4g", 0, 0.2106, 0]], "relaxed_in": "r²SCAN+rVV10", "starting_structure": "a measured one from the Crystallography Open Database"}, "ground_state": {"method": "r²SCAN+rVV10", "program": "dft", "energy_above_hull_meV_per_atom": 221, "magnetic_order": "none"}, "notes_on_the_results": {"notes": ["Without the coupling, neither edge is a threefold level that lies clear of the other bands, so no split-off energy is given.", "The remaining notes are on the crystal's structure and ground state.", "Its volume ends 5% smaller than in the measured structure from which it began. The calculation leaves out thermal and zero-point expansion."]}, "run_times": {"this_property": ["r²SCAN single point (30 atoms, 32 k-points): 13 s on 4 vCPUs (AMD EPYC).", "r²SCAN single point (30 atoms, 144 k-points): 13 s on 16 vCPUs (AMD EPYC).", "r²SCAN single point with band energies, 2 runs (30 atoms, 32 k-points): 8 s (bands at 19 k-points) and 12 s (bands at 76 k-points) on 16 vCPUs (AMD EPYC).", "r²SCAN+SOC single point with band energies (30 atoms, 32 k-points, with a search for the band edges over many further k-points): 20 s on 16 vCPUs (AMD EPYC).", "Together these used 15 vCPU-minutes."]}}